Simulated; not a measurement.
{"formula": "CdTe", "space_group": "F-43m", "property": "refractive index and optical absorption", "method": {"name": "r²SCAN+rVV10 by independent particles, moved to HSE06's gap, without excitons, local fields, phonons or spin–orbit coupling", "program": "dft", "known_error": "In our tests on 54 crystals with direct gaps over 1.2 eV, it missed the refractive index measured below the gap by 3% on average, while Abbe numbers were about a quarter too high, and absorption near the edge was often only half the measured."}, "notes": ["The onsets share the error of HSE06's gap. In our tests on 150 semiconductors to which it gave 1 to 4 eV, HSE06 missed the measured gap by 0.3 eV on average, and was up to about 1 eV too narrow in ionic ones.", "The remaining notes are on the crystal's structure and ground state.", "Without spin–orbit coupling, a narrow gap in r²SCAN+rVV10 of a compound of Sb, Te, Hg or Tl can be too wide as well as too narrow.", "With spin–orbit coupling a gap in r²SCAN+rVV10 is usually too narrow, so it needn't be nearer the real one than the gap without."], "caution": "Some of these results are doubtful; see the notes after them.", "values": {"refractive_index_at_long_wavelengths": 2.68, "electronic_permittivity": 7.17, "refractive_index_at_589_nm": 2.99, "abbe_number": null, "onset_of_direct_absorption_at_1_per_μm_eV": 1.61, "onset_above_band_gap_eV": 0.03, "onset_of_direct_absorption_at_10_per_μm_eV": 2.8, "direct_absorption_at_589_nm_per_μm": 4.9, "efficiency_of_an_ideal_solar_cell_0.5_μm_thick_by_direct_absorption_percent": 29.1}, "measured": ["The measured electronic permittivity is 7.21, at 300 K (quoted by Skelton et al., arXiv:2005.00277, 2020).", "The measured refractive index is 2.672, for light of 10 μm, at 300 K (quoted by Durvasula and Murarka, GACIAC HB-84-01, 1984).", "An index that is measured with visible or near-infrared light lies above its long-wavelength limit, and the more so the nearer the light is to the gap.", "Measured: electronic permittivity 7.2 (zincblende, 300 K).", "Measured: electronic permittivity 7.2 (cubic).", "Measured: electronic permittivity 7.2 (optical dielectric constant).", "Measured: refractive index 2.7 (zincblende, 298 K).", "Measured: refractive index 2.75 (zincblende, at 1400 nm, 300 K).", "Measured: refractive index 2.67 (at 2000 nm)."], "structure": {"cell": {"a": 6.52}, "sites": [["Cd", "4a", 0, 0, 0], ["Te", "4c", 0.25, 0.25, 0.25]], "relaxed_in": "r²SCAN+rVV10", "starting_structure": "a measured one from the Crystallography Open Database"}, "ground_state": {"method": "r²SCAN+rVV10", "program": "dft", "energy_above_hull_meV_per_atom": 0, "magnetic_order": "none"}, "notes_on_the_results": {"notes": ["Every transition is moved up by 0.40 eV, which makes the least direct gap 1.57 eV, as in HSE06. That is also its band gap.", "The transition across r²SCAN+rVV10's least direct gap, at Γ, is allowed: its Kane energy 2|p|²/m is 12 eV, as a mean over polarisations. That is summed over the 3 transitions within about 0.03 eV of the lowest.", "Up to 9 eV, the mean ε₂, smoothed, has peaks of 8.5 at 3.5 eV, 19 at 5.1 eV and 9.3 at 6.5 eV.", "Light of 589 nm lies above the direct gap, so the index there is the real part of a complex one, which we haven't tested and which can change fast with the wavelength. The index rises by 0.1233 from 656 to 486 nm, for an Abbe number of 16.1, which doesn't count, since the crystal absorbs at or near those wavelengths.", "Sunlight (AM1.5G) offers 26.4 mA/cm² above the band gap of 1.57 eV, of which a film 500 nm thick on a mirror, with no reflection at its front, absorbs 24.8. With only the radiative loss of a perfect absorber with that gap, a film's efficiency would be 29.1%.", "Spin–orbit coupling, which is left out, narrows the least direct gap by 0.30 eV, and may move the onsets by as much. The absorption at 589 nm could then be much stronger. A solar cell's efficiency could be far from this one."]}, "run_times": {"this_property": ["HSE06 single point (2 atoms, 6×6×6 k-mesh): 14 s on 16 vCPUs (Intel Xeon).", "r²SCAN+rVV10 single point with independent-particle optics, 2 runs (2 atoms, 6×6×6 k-mesh): 5 s (1 k-point for the optics, 5 empty bands) and 9 s (13 empty bands) on 4 vCPUs (Intel Xeon).", "Together these used 4.7 vCPU-minutes."]}}